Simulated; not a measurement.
{"formula": "YSc2In3", "space_group": "P4/mmm", "property": "plasma frequency and Fermi velocity", "method": {"name": "r²SCAN", "program": "The DFT code and BoltzTraP2 26.3.1", "known_error": "In our tests on 28 metals, its plasma frequencies missed the measured ones by 13% in the median and were mostly too high, most of all in the magnets Fe and FeSn, at 1.7 and 2.6 times the measured."}, "notes": ["BoltzTraP2 interpolated the bands from 1273 irreducible k-points. The sums over the Fermi surface are at 300 K, without spin–orbit coupling. The plasma frequency is Drude's, unscreened. All electrons are taken to have one mean free path λ, which isn't calculated. Correlations that make electrons heavier are left out.", "These are the figures of the magnetic order that is given, and can change much with that order."], "caution": "The crystal's structure or ground state is in some doubt; see the notes after the results.", "structure": {"cell": {"a": 3.593, "c": 10.991}, "sites": [["Y", "1a", 0, 0, 0], ["Sc", "2g", 0, 0, 0.3425], ["In", "1d", 0.5, 0.5, 0.5], ["In", "2h", 0.5, 0.5, 0.1843]], "relaxed_in": "r²SCAN", "starting_structure": "a calculated one from the Alexandria database"}, "values": {"plasma_frequency_eV": 2.81, "rms_fermi_velocity_1e5_m_per_s": 4.42, "resistivity_times_mean_free_path_1e-16_ohm_m2": 32.2, "lowest_plasma_frequency_eV": 1.77, "highest_plasma_frequency_eV": 3.21, "resistivity_times_mean_free_path_along_best_axis_1e-16_ohm_m2": 25.3, "resistivity_times_mean_free_path_along_worst_axis_1e-16_ohm_m2": 70.5}, "ground_state": {"method": "r²SCAN", "program": "dft", "energy_above_hull_meV_per_atom": 41, "magnetic_order": "antiferromagnetic", "kind_of_order_is_decided_in_this_method": false}, "notes_on_the_results": {"notes": ["The plasma frequency is 3.21 eV in the ab plane and 1.77 along c, with a root mean square of 2.81. On their own k-mesh, these sums have 0.37 states per eV and atom at the Fermi level.", "The resistivity times λ is 25.3 × 10⁻¹⁶ Ω m² in the ab plane and 70.5 along c, with a harmonic mean of 32.2.", "The remaining notes are on the crystal's structure and ground state.", "The magnetic order is undecided, since the lowest states are too close to rank with confidence. DFT often gives a metal weak moments that the real one lacks, so this one's may not be real."]}, "run_times": {"this_property": ["r²SCAN single point with band energies, 10 runs (12 atoms, 392 k-points, spin-polarised): from 20 s (bands at 45 k-points) to 65 s (bands at 636 k-points) on 16 vCPUs, summing to 8.1 min.", "BoltzTraP2, band interpolation and Boltzmann transport, 5 runs (12 atoms, 24 bands): from 8 s (84 irreducible k-points) to 21 s (1,273 irreducible k-points) on 4 vCPUs (AMD EPYC), summing to 65 s.", "Together these used 2.2 vCPU-hours."]}}